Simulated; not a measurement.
{"formula": "Na2CeSbS4", "space_group": "P2/m", "property": "electric field gradients and quadrupole couplings", "method": {"name": "r²SCAN", "program": "dft", "known_error": "In our tests on 74 crystals, none a known magnet or with a U, 83 quadrupole couplings lay typically 10% from the measured ones, but small ones can be far off, and in four salts with nearly degenerate d orbitals Fe's Mössbauer splittings were mostly 1.6 to 3 times too large."}, "notes": ["The gradients are for atoms at rest. Vzz is the tensor's principal value of largest size. A coupling is the size of eQVzz/h, for the isotope's tabulated quadrupole moment Q (Stone, IAEA, INDC(NDS)-0833, 2021). A site's number counts its element's sites in the structure's order.", "Spin–orbit coupling is left out, which can move the gradients at and beside Ce and Sb. In our tests it moved some heavy elements' by next to nothing, and Bi's in Bi₂Se₃ by over half.", "The gradients are those of the magnetic state, whose order, uneven filling of the orbitals or slight distortion can give a site a gradient or an asymmetry that the structure's symmetry forbids. Where it makes a site's atoms differ, the largest is given. An NQR line leaves out the hyperfine field of that order, which would split it.", "The remaining notes are on the crystal's structure and ground state.", "r²SCAN leaves the 4f electron of trivalent Ce at the Fermi level, which can make an insulator a metal. A partly filled 4f shell has several states in r²SCAN, and a calculation can end in one that is up to 0.1 eV per atom above the lowest.", "Beside the open 4f shell of trivalent Ce, Eu or Yb, the gap in r²SCAN usually opens at the 4f levels, and was 4 to 8 times too narrow in our tests on five oxides.", "r²SCAN can choose the wrong magnetic order, or give one to a crystal that really has none."], "caution": "Some of these results are doubtful; see the notes after them.", "structure": {"cell": {"a": 7.037, "b": 4.072, "c": 7.071, "beta": 109.45}, "sites": [["Na", "1a", 0, 0, 0], ["Na", "1f", 0, 0.5, 0.5], ["Ce", "1e", 0.5, 0.5, 0], ["Sb", "1g", 0.5, 0, 0.5], ["S", "2m", 0.2658, 0, 0.747], ["S", "2n", 0.2675, 0.5, 0.2624]], "relaxed_in": "r²SCAN", "starting_structure": "a calculated one from the Alexandria database"}, "values": {"sites": {"Na1": {"Vzz_1e21_V_per_m2": -0.096, "asymmetry": 0.22, "isotope": "23Na", "quadrupole_coupling_size_MHz": 0.242, "highest_NQR_line_MHz": 0.122}, "Na2": {"Vzz_1e21_V_per_m2": -0.116, "asymmetry": 0.46, "isotope": "23Na", "quadrupole_coupling_size_MHz": 0.292, "highest_NQR_line_MHz": 0.151}, "Ce": {"Vzz_1e21_V_per_m2": null}, "Sb": {"Vzz_1e21_V_per_m2": -1.28, "asymmetry": 0.86, "Vzz_axis": "along a", "isotope": "121Sb", "quadrupole_coupling_size_MHz": 16.8, "highest_NQR_line_MHz": 4.56}, "S1": {"Vzz_1e21_V_per_m2": 7.56, "asymmetry": 0.06, "isotope": "33S", "quadrupole_coupling_size_MHz": 12.7, "highest_NQR_line_MHz": 6.35}, "S2": {"Vzz_1e21_V_per_m2": -7.79, "asymmetry": 0.22, "isotope": "33S", "quadrupole_coupling_size_MHz": 13.1, "highest_NQR_line_MHz": 6.59}}}, "ground_state": {"method": "r²SCAN", "program": "dft", "energy_above_hull_meV_per_atom": 33, "magnetic_order": "antiferromagnetic", "kind_of_order_is_decided_in_this_method": false}, "notes_on_the_results": {"notes": ["In 10²¹ V/m², Vzz comes out as +4.53 (asymmetry 0.19) at Ce. That isn't given as a value, since the f shell may be partly filled, and this calculation can't be relied on for which of its orbitals are filled.", "By Löwdin's projections, Sb's p orbital along the axis of Vzz holds 0.74 electrons, and the two across it 0.73 each on average. These counts move charge from anions to cations, so they compare only between sites with like neighbours, and to about 0.03 electron. In our tests an imbalance of under 0.2 electron followed the gradient poorly.", "Where the asymmetry is near 1, Vzz's sign and axis say little.", "The remaining notes are on the crystal's structure and ground state.", "The magnetic order is undecided, since the lowest states are too close to rank with confidence.", "The gap depends on the order: in r²SCAN and on the same k-points, another state, with a net moment of 1.0 μB per formula unit, has a gap that is 0.06 eV narrower."]}, "run_times": {"this_property": ["r²SCAN single point with electric field gradients (16 atoms, 120 k-points, spin-polarised): 24 s on 16 vCPUs (AMD EPYC).", "r²SCAN single point (16 atoms, 120 k-points, spin-polarised): 29 s on 16 vCPUs (AMD EPYC).", "Together these used 14 vCPU-minutes."]}}